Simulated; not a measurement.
{"formula": "YTiGe4", "space_group": "Amm2", "property": "electric field gradients and quadrupole couplings", "method": {"name": "r²SCAN", "program": "dft", "known_error": "In our tests on 74 crystals, 83 quadrupole couplings of various elements lay typically 10% from the measured ones, and within 25% four times in five, though small ones can be far off."}, "notes": ["The gradients are for atoms at rest. Vzz is the tensor's principal value of largest size. A coupling is the size of eQVzz/h, for the isotope's tabulated quadrupole moment Q (Stone, IAEA, INDC(NDS)-0833, 2021). A site's number counts its element's sites in the structure's order."], "caution": "Some of these results are doubtful; see the notes after them.", "values": {"sites": {"Y": {"Vzz_1e21_V_per_m2": 2.26, "asymmetry": 0.47}, "Ti": {"Vzz_1e21_V_per_m2": -1.49, "asymmetry": 0.84, "Vzz_axis": "along c", "isotope": "49Ti", "quadrupole_coupling_size_MHz": 8.88, "highest_NQR_line_MHz": 1.76}, "Ge1": {"Vzz_1e21_V_per_m2": -12.8, "asymmetry": 0.15, "isotope": "73Ge", "quadrupole_coupling_size_MHz": 60.8, "highest_NQR_line_MHz": 10.1}, "Ge2": {"Vzz_1e21_V_per_m2": 10.7, "asymmetry": 0.63, "isotope": "73Ge", "quadrupole_coupling_size_MHz": 50.7, "highest_NQR_line_MHz": 8.17}, "Ge3": {"Vzz_1e21_V_per_m2": -6.13, "asymmetry": 0.98, "isotope": "73Ge", "quadrupole_coupling_size_MHz": 29.0, "highest_NQR_line_MHz": 4.44}, "Ge4": {"Vzz_1e21_V_per_m2": -12.3, "asymmetry": 0.08, "isotope": "73Ge", "quadrupole_coupling_size_MHz": 58.4, "highest_NQR_line_MHz": 9.74}}}, "structure": {"cell": {"a": 3.767, "b": 3.794, "c": 15.678}, "sites": [["Y", "2a", 0, 0, 0], ["Ti", "2b", 0.5, 0, 0.215], ["Ge", "2a", 0, 0, 0.3488], ["Ge", "2a", 0, 0, 0.6775], ["Ge", "2b", 0.5, 0, 0.5722], ["Ge", "2b", 0.5, 0, 0.8469]], "relaxed_in": "r²SCAN", "starting_structure": "a guess, made by putting other elements into a structure that a learned potential had relaxed, and scaling its cell"}, "ground_state": {"method": "r²SCAN", "program": "dft", "energy_above_hull_meV_per_atom": 46, "magnetic_order": "none"}, "notes_on_the_results": {"notes": ["At Y, Ge1, Ge2, Ge3 and Ge4, a coarser mesh of k-points may change the gradient by up to a quarter, or by 0.04 × 10²¹ V/m² where it is small.", "Where the asymmetry is near 1, Vzz's sign and axis say little."]}, "run_times": {"this_property": ["r²SCAN single point with electric field gradients (6 atoms, 3,584 k-points): 26 s on 16 vCPUs (AMD EPYC).", "r²SCAN single point with electric field gradients (6 atoms, 1,728 k-points): 52 s on 4 vCPUs (AMD EPYC).", "Together these used 10 vCPU-minutes."]}}